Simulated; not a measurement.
{"formula": "Mg3VAu12", "space_group": "P4/mmm", "property": "relaxed structure and formation energy", "method": {"name": "r²SCAN", "program": "our DFT code", "known_error": "On magnetic metals in our tests, it missed measured formation enthalpies by 0.08 eV per atom and volumes by 2% on average. Its competing phases and elements may have used any of our builds. Put on one zero, their energies agreed within 0.13 meV per atom in nine of ten, but about one magnetic run in fifty ended in another state."}, "notes": ["A learned potential took the relaxation's first steps, and DFT finished it. No distortion of lower symmetry was looked for, except any that an order of spins or orbitals brings, so the crystal may be unstable against one.", "The values with spin–orbit coupling rest on a further run, with no atom moved and the spins started along c. All the others leave it out. In our tests on six compounds, our DFT code and VASP differed by 0.01 eV per atom on average in the coupling's effect on the formation energy.", "The hull is built from a list of measured and predicted phases of these elements, in the same method. Most of those were relaxed by a learned potential and then loosely by DFT, which in a few left the potential's cell as it was.", "In our tests the cohesive energies of 22 transition metals missed by 0.4 eV per atom on average, and a compound carries its elements' errors in proportion.", "The states at the Fermi level are averaged over about 0.1 eV.", "A label such as Mg1 counts that element's sites, in the structure's order.", "The formation energy is relative to hcp Mg, bcc V and fcc Au.", "Our list of phases has no other structure of this formula, so none was compared.", "r²SCAN can give a metal moments that are too large, or that the real one lacks, and can choose the wrong order."], "structure": {"cell": {"a": 4.111, "c": 16.355}, "sites": [["Mg", "1a", 0, 0, 0], ["Mg", "2g", 0, 0, 0.2509], ["V", "1b", 0, 0, 0.5], ["Au", "1c", 0.5, 0.5, 0], ["Au", "1d", 0.5, 0.5, 0.5], ["Au", "2h", 0.5, 0.5, 0.2513], ["Au", "4i", 0, 0.5, 0.1253], ["Au", "4i", 0, 0.5, 0.3765]], "relaxed_in": "r²SCAN", "before_relaxation": {"source": "a calculated one from the Alexandria database", "space_group": "P4/mmm", "cell": {"a": 4.175, "c": 16.32}, "sites": [["Mg", "1a", 0, 0, 0], ["Mg", "2g", 0, 0, 0.2515], ["V", "1b", 0, 0, 0.5], ["Au", "1c", 0.5, 0.5, 0], ["Au", "1d", 0.5, 0.5, 0.5], ["Au", "2h", 0.5, 0.5, 0.2514], ["Au", "4i", 0, 0.5, 0.1256], ["Au", "4i", 0, 0.5, 0.3769]]}}, "values": {"formation_energy_eV_per_atom": -0.289, "energy_above_hull_meV_per_atom": 53, "cohesive_energy_eV_per_atom": 3.47, "band_gap_eV": 0.0, "states_at_fermi_level_per_eV_per_atom": 0.42, "unenhanced_sommerfeld_coefficient_mJ_per_K2_per_mol_of_atoms": 1.0, "density_g_per_cm3": 14.94, "volume_Å3_per_atom": 17.28, "magnetic_order": "antiferromagnetic", "kind_of_order_is_decided_in_this_method": true, "net_moment_μB_per_formula_unit": 0.0, "formation_energy_with_spin_orbit_eV_per_atom": -0.299, "band_gap_with_spin_orbit_eV": 0.0, "states_at_fermi_level_with_spin_orbit_per_eV_per_atom": 0.41, "dimensions_of_bonding": 3, "is_polar": false, "nearest_neighbours_Å": {"Au–Au": 2.88, "V–Au": 2.88, "Mg–Au": 2.9}, "neighbours": {"Mg1 and Mg2": "12 Au at 2.90 to 2.91 Å [cuboctahedron]", "V": "12 Au (8 at 2.88 and 4 at 2.91 Å) [cuboctahedron]", "Au1, Au3 and Au4": "8 Au at 2.90 to 2.91 Å and 4 Mg at 2.90 to 2.91 Å [cuboctahedron]", "Au2": "8 Au at 2.88 Å and 4 V at 2.91 Å [cuboctahedron]", "Au5": "2 V at 2.88 Å, 8 Au (2 at 2.88, 2 at 2.90 and 4 at 2.91 Å) and 2 Mg at 2.91 Å [cuboctahedron]"}, "lowest_mixture_of_other_formulas": [{"formula": "Mg3Au10", "space_group": "P6_3/m", "share_of_atoms": 0.812, "formation_energy_eV_per_atom": -0.382, "structure_is_by_analogy": true}, {"formula": "VAu2", "space_group": "Immm", "share_of_atoms": 0.188, "formation_energy_eV_per_atom": -0.168, "structure_is_from": "the Materials Project"}], "energy_above_that_mixture_meV_per_atom": 53}, "run_times": {"relaxation_and_ground_state": ["The learned potential PET-OMat, first guess at the structure, which DFT may not use (16 atoms): 6 s on 4 vCPUs (Intel Xeon).", "Our DFT code, r²SCAN single point, 3 runs (16 atoms): from 17 s (144 k-points, light settings) to 35 s (144 k-points, spin-polarised, light settings) on 4 vCPUs (Intel Xeon), summing to 73 s.", "Our DFT code, r²SCAN single point, 7 runs (spin-polarised): from 15 s (32 atoms, 72 k-points, light settings) to 90 s (32 atoms, 288 k-points) on 16 vCPUs, summing to 5.5 min.", "Our DFT code, r²SCAN relaxation, 3 runs (spin-polarised): from 32 s (16 atoms, 243 k-points, 4 steps) to 1.8 min (16 atoms, 768 k-points, 5 steps) on 16 vCPUs (Intel Xeon), summing to 4.1 min.", "Our DFT code, r²SCAN single point (32 atoms, 288 k-points, spin-polarised): 15 min on 32 vCPUs (Intel Xeon).", "Our DFT code, r²SCAN relaxation (32 atoms, 288 k-points, spin-polarised, 5 steps): 59 min on 32 vCPUs (Intel Xeon).", "Our DFT code, r²SCAN single point with band energies (32 atoms, 288 k-points, bands at 63 k-points, spin-polarised): 2.6 min on 16 vCPUs (Intel Xeon).", "Our DFT code, r²SCAN single point with density of states (32 atoms, 36 k-points, 288-point k-mesh for the density of states, spin-polarised): 43 s on 16 vCPUs (Intel Xeon).", "Our DFT code, r²SCAN+SOC single point with density of states (32 atoms, 36 k-points, 288-point k-mesh for the density of states): 5.0 min on 16 vCPUs (Intel Xeon).", "Together these used 44 vCPU-hours."]}}